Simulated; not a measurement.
{"material": "amorphous Al₂Zr₂O₇ on monolayer WS₂", "family": "amorphous insulators on monolayer channels", "design": {"channel": "WS2", "host": "Al", "guest": "Zr", "share": 0.5, "nitrogen": 0}, "what": "one periodic stack of amorphous Al₂Zr₂O₇ and monolayer WS₂, with two interfaces", "formula": "Al22W12Zr22H8O81S24", "method": "A stack is periodic, with one perfect trigonal prismatic sheet of 12 formula units between the two faces of a film of the insulator. The film was melted and quenched alone by the learned potential PET-MAD, with every mass set to 25 u, and four hydrogens on each face, which extra anions balance (two H₂O in an oxide). Restraints kept it within 21 Å, the anions apart, and each hydrogen on an anion near its face. That potential, with D3's dispersion, laid the sheet on the film and set the stack's height. Then r²SCAN+rVV10 relaxed its atoms for up to about eight steps at Γ, and r²SCAN at one other k-point lined up the sheet and the film's middle by the potentials at their atoms. The insulator's edges are medians over 6 cells of the glass alone, which PET-MAD quenched and r²SCAN relaxed. They are from PBE0 with 1/ε∞ of exact exchange, in one snapshot of PET-MAD's zero-point and 300 K vibrations. The sheet is cut from the 2H crystal, as r²SCAN+rVV10 relaxes that. Its edges are the free sheet's in HSE06, each moved as spin–orbit coupling moves r²SCAN's. The code is our DFT code, but for the crystal, the spin–orbit shifts and the glass's ε∞, which are VASP's.", "check_against_measurements": {"summary": "This method failed its check, against 20 barriers for holes by photoemission on MoS₂ and WS₂ of one or more layers. A change of insulator was 1.31 eV off (root mean square), where 0.5 was allowed and predicting no change gives 1.28. The values were 1.0 eV off, and the worst, one each of TiO₂ and ZnO, 2.5 eV. Three changes of channel on silica were 0.95 eV off, against 0.57. Six conduction edges by internal photoemission were from 0.4 eV too low to 1.4 eV too high. These figures are from before hydrogen was tethered to the anions in the melt. The channel's gap, which the barrier for electrons subtracts, is unchecked, as are the density, the permittivity and the bonds.", "properties": {}}, "caveats": ["The barriers rest on the dipoles of the film's faces, which the potential and the assumed amount of hydrogen set, and the standard errors leave that out. The potential feels no long-range field, and nothing keeps a film unpolarised. So a stack's barriers are for the film's middle, between faces whose own can differ by 2 eV. An insulator that is grown on a sheet may meet it quite differently, and its screening of the sheet's gap isn't included.", "A stack has a gap if r²SCAN gives it over 0.3 eV at its one k-point. The others are averaged in, and the mean is unsound if they are the majority.", "By our own rule, a cell is partly crystallised if its cations' strongest Bragg peak is over half a perfect crystal's. Glassy ones have 0.15 to 0.4 of it, and some lie between.", "The hybrid's gaps of these glasses can miss those of real films by about 2 eV either way. Silica's is 9.9 eV against a measured 8.9 (Afanas'ev and Stesmans, 2000).", "The quick quench leaves defects in some films, such as molecules of water, or silicon with under four anions."], "against_photoemission": "This very pair wasn't compared. In the check's Al₂O₃ on monolayer WS₂, the barrier for holes is 0.32 eV above one group's measured value. In the check's ZrO₂ on monolayer WS₂, the barrier for holes is 0.57 eV below one group's measured value. This design may miss by another amount.", "this_stack": {"electron_barrier_ev": 1.501, "hole_barrier_ev": 2.742, "r2scan_gap_at_one_k_point_ev": 2.495}, "mean_of_all_stacks": {"electron_barrier_ev": 1.801, "hole_barrier_ev": 2.442, "percent_with_a_gap": 100.0}, "partly_crystallised": false, "strongest_bragg_peak_of_the_cations": 0.206, "closest_pair_across_without_hydrogen": {"atoms": "S–O", "angstrom": 2.92}, "hydrogens_on_no_anion": 0, "oxygens_with_two_or_more_hydrogens": 0, "quench_ps": 14.1, "structure_from_learned_potential": {"lattice_angstrom": [[10.97, 0.0, 0.0], [-5.485, 9.5, 0.0], [0.0, 0.0, 27.324]], "sites_fractional": [["W", 0.1578, 0.6615, 0.0502], ["S", 0.824, 0.3286, 0.9929], ["S", 0.8241, 0.3278, 0.1072], ["W", 0.3243, 0.9945, 0.0498], ["S", 0.991, 0.6614, 0.9931], ["S", 0.9913, 0.662, 0.1075], ["W", 0.1567, 0.1607, 0.0491], ["S", 0.8241, 0.8277, 0.9931], ["S", 0.8245, 0.8291, 0.1071], ["W", 0.324, 0.495, 0.0499], ["S", 0.9902, 0.1615, 0.9922], ["S", 0.9914, 0.1618, 0.1065], ["W", 0.4911, 0.8281, 0.05], ["S", 0.1579, 0.4952, 0.9928], ["S", 0.158, 0.4946, 0.1072], ["W", 0.4909, 0.3282, 0.0499], ["S", 0.1578, 0.9942, 0.9926], ["S", 0.1582, 0.9963, 0.1068], ["W", 0.6577, 0.6616, 0.0504], ["S", 0.3244, 0.3287, 0.9925], ["S", 0.3223, 0.3267, 0.1057], ["W", 0.8243, 0.9951, 0.0497], ["S", 0.4917, 0.6613, 0.993], ["S", 0.4903, 0.6608, 0.1071], ["W", 0.6578, 0.1614, 0.0499], ["S", 0.3245, 0.8277, 0.9929], ["S", 0.3248, 0.8286, 0.1072], ["W", 0.8246, 0.4949, 0.0504], ["S", 0.4914, 0.1618, 0.9928], ["S", 0.4907, 0.1621, 0.1069], ["W", 0.9914, 0.8281, 0.0501], ["S", 0.6588, 0.4961, 0.9935], ["S", 0.6564, 0.4943, 0.1074], ["W", 0.9907, 0.3284, 0.0498], ["S", 0.6577, 0.9946, 0.9926], ["S", 0.6581, 0.995, 0.107], ["O", 0.2727, 0.4897, 0.3708], ["O", 0.0167, 0.7138, 0.7782], ["Al", 0.0804, 0.7948, 0.3144], ["O", 0.4368, 0.2399, 0.6918], ["O", 0.1306, 0.9686, 0.7775], ["O", 0.0597, 0.2818, 0.4363], ["O", 0.5054, 0.5745, 0.8085], ["O", 0.2615, 0.7698, 0.5055], ["O", 0.7892, 0.0271, 0.4208], ["O", 0.2526, 0.2502, 0.8151], ["Zr", 0.4477, 0.1403, 0.5484], ["Zr", 0.631, 0.3812, 0.713], ["Al", 0.0975, 0.3619, 0.3772], ["O", 0.8017, 0.2854, 0.3924], ["Zr", 0.4512, 0.3817, 0.8283], ["O", 0.2779, 0.7041, 0.7434], ["Zr", 0.7038, 0.1464, 0.451], ["Al", 0.3904, 0.1897, 0.4331], ["Zr", 0.261, 0.6342, 0.3231], ["Zr", 0.2007, 0.841, 0.7281], ["O", 0.8538, 0.4796, 0.5425], ["Al", 0.1387, 0.1434, 0.7724], ["Al", 0.4045, 0.4606, 0.262], ["O", 0.0101, 0.3032, 0.5787], ["O", 0.8715, 0.2532, 0.4983], ["O", 0.3048, 0.0629, 0.3867], ["O", 0.5344, 0.9454, 0.4297], ["O", 0.3826, 0.5066, 0.5434], ["Al", 0.9809, 0.0668, 0.6958], ["O", 0.5659, 0.6008, 0.3666], ["Zr", 0.7947, 0.2787, 0.5694], ["Al", 0.9072, 0.7825, 0.7589], ["Al", 0.264, 0.8054, 0.5703], ["Al", 0.0844, 0.9011, 0.6221], ["O", 0.0829, 0.1655, 0.5229], ["O", 0.0067, 0.7831, 0.4735], ["O", 0.2296, 0.8033, 0.3486], ["O", 0.8965, 0.9157, 0.5383], ["Zr", 0.2219, 0.1493, 0.3387], ["Zr", 0.4722, 0.0827, 0.6583], ["O", 0.357, 0.1621, 0.6082], ["Zr", 0.9154, 0.5063, 0.393], ["O", 0.0746, 0.0577, 0.631], ["O", 0.1355, 0.9734, 0.3036], ["Zr", 0.9312, 0.0842, 0.5873], ["Al", 0.9765, 0.5962, 0.6304], ["O", 0.4997, 0.3591, 0.8945], ["Al", 0.7348, 0.7783, 0.5148], ["O", 0.984, 0.4064, 0.733], ["Al", 0.9108, 0.8074, 0.4191], ["Al", 0.7172, 0.4869, 0.5094], ["O", 0.9569, 0.0852, 0.7638], ["O", 0.5966, 0.7308, 0.7165], ["O", 0.1611, 0.9082, 0.5632], ["O", 0.03, 0.9947, 0.4297], ["O", 0.8019, 0.8275, 0.3644], ["O", 0.8071, 0.5139, 0.4535], ["O", 0.6126, 0.2171, 0.6075], ["O", 0.5481, 0.3567, 0.5325], ["O", 0.7415, 0.067, 0.5771], ["Al", 0.9693, 0.1069, 0.4107], ["Al", 0.871, 0.2941, 0.6878], ["O", 0.0753, 0.5657, 0.4375], ["O", 0.7514, 0.6183, 0.7357], ["Al", 0.2774, 0.2123, 0.6562], ["O", 0.1221, 0.6822, 0.276], ["Zr", 0.5816, 0.8629, 0.5993], ["O", 0.5657, 0.6685, 0.6166], ["Zr", 0.739, 0.717, 0.6614], ["O", 0.7981, 0.8109, 0.7988], ["O", 0.3634, 0.3218, 0.412], ["Al", 0.0527, 0.3057, 0.5016], ["Al", 0.4148, 0.4953, 0.4008], ["Zr", 0.0396, 0.6216, 0.501], ["O", 0.3445, 0.3106, 0.2993], ["O", 0.6433, 0.4984, 0.649], ["O", 0.1019, 0.645, 0.5831], ["O", 0.0461, 0.4695, 0.3452], ["O", 0.9105, 0.1622, 0.6669], ["O", 0.7804, 0.8983, 0.6269], ["O", 0.9065, 0.7319, 0.2777], ["O", 0.9267, 0.7306, 0.627], ["O", 0.1587, 0.4917, 0.5149], ["O", 0.8574, 0.0365, 0.8632], ["O", 0.4569, 0.638, 0.4424], ["Zr", 0.5122, 0.4734, 0.5872], ["Zr", 0.2167, 0.4773, 0.5959], ["O", 0.3256, 0.5631, 0.2709], ["O", 0.5899, 0.8075, 0.5248], ["O", 0.6864, 0.2362, 0.7019], ["O", 0.359, 0.7073, 0.5827], ["Zr", 0.5006, 0.8496, 0.7338], ["O", 0.426, 0.9612, 0.587], ["O", 0.7222, 0.4475, 0.346], ["Al", 0.6416, 0.6738, 0.7705], ["O", 0.6458, 0.9455, 0.7818], ["O", 0.2273, 0.9348, 0.6626], ["O", 0.884, 0.41, 0.637], ["O", 0.2093, 0.5171, 0.663], ["O", 0.5591, 0.2145, 0.4216], ["O", 0.5999, 0.5786, 0.2686], ["Zr", 0.3756, 0.663, 0.5052], ["O", 0.3131, 0.1069, 0.4891], ["O", 0.1694, 0.1768, 0.7096], ["O", 0.5446, 0.9324, 0.6658], ["Zr", 0.4209, 0.9572, 0.3716], ["O", 0.7509, 0.7656, 0.4517], ["O", 0.6211, 0.1651, 0.5146], ["O", 0.3141, 0.3679, 0.6236], ["O", 0.0718, 0.6614, 0.687], ["Al", 0.8118, 0.9826, 0.8039], ["O", 0.948, 0.7077, 0.3697], ["Zr", 0.6236, 0.8117, 0.4017], ["O", 0.4071, 0.9784, 0.7322], ["O", 0.0578, 0.1894, 0.3543], ["O", 0.5744, 0.3602, 0.7819], ["Zr", 0.7371, 0.6376, 0.3295], ["O", 0.4117, 0.4169, 0.2015], ["O", 0.5514, 0.1152, 0.33], ["O", 0.6924, 0.6154, 0.539], ["O", 0.4634, 0.792, 0.3508], ["Al", 0.1349, 0.551, 0.712], ["Al", 0.6466, 0.2689, 0.363], ["Zr", 0.093, 0.9858, 0.5042], ["O", 0.9282, 0.8798, 0.7049], ["H", 0.6354, 0.5749, 0.2366], ["H", 0.9222, 0.8093, 0.257], ["H", 0.3837, 0.3203, 0.1957], ["H", 0.0622, 0.6249, 0.25], ["H", 0.5239, 0.3271, 0.9235], ["H", 0.9756, 0.6134, 0.7731], ["H", 0.1468, 0.9522, 0.8109], ["H", 0.8834, 0.1289, 0.8744]]}, "structure_after_r2scan": {"lattice_angstrom": [[10.97, 0.0, 0.0], [-5.485, 9.5, 0.0], [0.0, 0.0, 27.324]], "sites_fractional": [["W", 0.1247, 0.6426, 0.0505], ["S", 0.7912, 0.3097, 0.9931], ["S", 0.7914, 0.3088, 0.108], ["W", 0.2909, 0.9757, 0.0502], ["S", 0.9576, 0.6422, 0.9932], ["S", 0.9583, 0.643, 0.1082], ["W", 0.1238, 0.1419, 0.0496], ["S", 0.7907, 0.8088, 0.9932], ["S", 0.7917, 0.81, 0.1081], ["W", 0.2912, 0.476, 0.0504], ["S", 0.9569, 0.1425, 0.9926], ["S", 0.9583, 0.1425, 0.1076], ["W", 0.4579, 0.8091, 0.0505], ["S", 0.1246, 0.4761, 0.993], ["S", 0.1246, 0.4757, 0.1079], ["W", 0.458, 0.3099, 0.0504], ["S", 0.124, 0.9748, 0.9926], ["S", 0.1246, 0.9764, 0.1075], ["W", 0.6245, 0.6428, 0.051], ["S", 0.2914, 0.3097, 0.9926], ["S", 0.2889, 0.3073, 0.1068], ["W", 0.791, 0.976, 0.0503], ["S", 0.4584, 0.6426, 0.9931], ["S", 0.4571, 0.6423, 0.1082], ["W", 0.6248, 0.1426, 0.0505], ["S", 0.2912, 0.8089, 0.993], ["S", 0.2913, 0.8096, 0.1079], ["W", 0.7914, 0.4761, 0.0509], ["S", 0.4582, 0.1429, 0.9931], ["S", 0.4576, 0.1426, 0.1077], ["W", 0.9578, 0.8091, 0.0504], ["S", 0.6261, 0.4778, 0.9938], ["S", 0.6245, 0.4758, 0.1083], ["W", 0.9579, 0.3092, 0.0504], ["S", 0.6244, 0.9758, 0.9929], ["S", 0.6245, 0.9759, 0.1079], ["O", 0.2844, 0.499, 0.3717], ["O", 0.025, 0.7184, 0.7781], ["Al", 0.0906, 0.7994, 0.3144], ["O", 0.4465, 0.2454, 0.6908], ["O", 0.1323, 0.9717, 0.7778], ["O", 0.0701, 0.2892, 0.4361], ["O", 0.5161, 0.5816, 0.8096], ["O", 0.2725, 0.776, 0.5061], ["O", 0.8007, 0.0344, 0.4203], ["O", 0.2601, 0.2569, 0.8137], ["Zr", 0.4559, 0.144, 0.5483], ["Zr", 0.6406, 0.3864, 0.7128], ["Al", 0.1096, 0.3695, 0.3771], ["O", 0.8087, 0.2889, 0.392], ["Zr", 0.4578, 0.3869, 0.8282], ["O", 0.2859, 0.7091, 0.7434], ["Zr", 0.713, 0.151, 0.451], ["Al", 0.399, 0.1965, 0.4329], ["Zr", 0.2731, 0.6426, 0.3233], ["Zr", 0.2084, 0.846, 0.728], ["O", 0.8632, 0.4845, 0.5413], ["Al", 0.1445, 0.1485, 0.7717], ["Al", 0.4162, 0.4676, 0.2616], ["O", 0.0202, 0.3091, 0.578], ["O", 0.8809, 0.2581, 0.4982], ["O", 0.3124, 0.0722, 0.3859], ["O", 0.5442, 0.9493, 0.4309], ["O", 0.3936, 0.5137, 0.544], ["Al", 0.9886, 0.0708, 0.6948], ["O", 0.5769, 0.6102, 0.3661], ["Zr", 0.8036, 0.2845, 0.5691], ["Al", 0.919, 0.792, 0.7596], ["Al", 0.2734, 0.8102, 0.571], ["Al", 0.0917, 0.9051, 0.6217], ["O", 0.0904, 0.1698, 0.5219], ["O", 0.0163, 0.7881, 0.473], ["O", 0.2385, 0.8101, 0.3502], ["O", 0.9066, 0.9197, 0.5387], ["Zr", 0.2296, 0.1536, 0.3369], ["Zr", 0.4814, 0.0879, 0.6581], ["O", 0.3636, 0.1665, 0.6074], ["Zr", 0.9216, 0.5093, 0.3929], ["O", 0.0826, 0.0623, 0.6303], ["O", 0.145, 0.9774, 0.3026], ["Zr", 0.9402, 0.0896, 0.5867], ["Al", 0.9852, 0.6007, 0.6306], ["O", 0.5091, 0.3575, 0.8937], ["Al", 0.7449, 0.7834, 0.515], ["O", 0.9906, 0.4119, 0.7332], ["Al", 0.9205, 0.8135, 0.4185], ["Al", 0.7248, 0.4912, 0.5088], ["O", 0.9635, 0.091, 0.7623], ["O", 0.6058, 0.7377, 0.717], ["O", 0.169, 0.9108, 0.563], ["O", 0.0405, 0.0011, 0.4295], ["O", 0.8143, 0.8339, 0.3641], ["O", 0.8076, 0.5154, 0.4518], ["O", 0.6207, 0.2214, 0.6071], ["O", 0.557, 0.3616, 0.5332], ["O", 0.7507, 0.0727, 0.577], ["Al", 0.9808, 0.1143, 0.4107], ["Al", 0.8796, 0.2989, 0.6879], ["O", 0.0803, 0.5691, 0.4383], ["O", 0.7612, 0.6256, 0.7361], ["Al", 0.2867, 0.218, 0.6557], ["O", 0.1381, 0.6916, 0.2758], ["Zr", 0.5917, 0.8689, 0.6002], ["O", 0.5762, 0.6742, 0.6171], ["Zr", 0.7484, 0.7225, 0.6623], ["O", 0.8076, 0.8198, 0.7984], ["O", 0.3797, 0.3345, 0.4142], ["Al", 0.0625, 0.3125, 0.5016], ["Al", 0.4276, 0.5053, 0.401], ["Zr", 0.0516, 0.6293, 0.5014], ["O", 0.3554, 0.3177, 0.2991], ["O", 0.6542, 0.5046, 0.6492], ["O", 0.1118, 0.6483, 0.5837], ["O", 0.0565, 0.4766, 0.346], ["O", 0.9199, 0.1685, 0.6662], ["O", 0.7908, 0.905, 0.6276], ["O", 0.9173, 0.7325, 0.278], ["O", 0.9352, 0.7344, 0.6266], ["O", 0.1702, 0.4987, 0.5148], ["O", 0.8734, 0.0469, 0.8624], ["O", 0.4703, 0.6476, 0.4427], ["Zr", 0.5223, 0.4788, 0.5878], ["Zr", 0.226, 0.4834, 0.5959], ["O", 0.3398, 0.5716, 0.2719], ["O", 0.6016, 0.8141, 0.5259], ["O", 0.6946, 0.2398, 0.7018], ["O", 0.3691, 0.7132, 0.5833], ["Zr", 0.5098, 0.8563, 0.7346], ["O", 0.4346, 0.966, 0.5874], ["O", 0.7299, 0.451, 0.3457], ["Al", 0.6514, 0.6803, 0.771], ["O", 0.6539, 0.9525, 0.7826], ["O", 0.2346, 0.9388, 0.6622], ["O", 0.8917, 0.4144, 0.6368], ["O", 0.2138, 0.5189, 0.663], ["O", 0.5642, 0.2119, 0.4206], ["O", 0.6114, 0.5832, 0.2681], ["Zr", 0.3876, 0.6697, 0.5056], ["O", 0.3219, 0.1108, 0.4887], ["O", 0.1777, 0.18, 0.7089], ["O", 0.5545, 0.9386, 0.6662], ["Zr", 0.4302, 0.9638, 0.373], ["O", 0.7621, 0.7735, 0.4518], ["O", 0.6302, 0.1714, 0.5143], ["O", 0.3243, 0.3746, 0.6239], ["O", 0.0807, 0.6661, 0.6869], ["Al", 0.8209, 0.9909, 0.8038], ["O", 0.957, 0.7116, 0.3695], ["Zr", 0.6357, 0.8197, 0.4011], ["O", 0.4141, 0.9829, 0.7322], ["O", 0.0686, 0.1967, 0.3543], ["O", 0.579, 0.3647, 0.7809], ["Zr", 0.7471, 0.6424, 0.3291], ["O", 0.4225, 0.4262, 0.2009], ["O", 0.5582, 0.117, 0.3298], ["O", 0.7021, 0.6201, 0.539], ["O", 0.4741, 0.801, 0.3513], ["Al", 0.1431, 0.5556, 0.7125], ["Al", 0.6542, 0.2718, 0.3622], ["Zr", 0.1021, 0.9907, 0.5037], ["O", 0.9386, 0.8848, 0.7044], ["H", 0.6453, 0.578, 0.2359], ["H", 0.9301, 0.7952, 0.2513], ["H", 0.3921, 0.3299, 0.1934], ["H", 0.0805, 0.6343, 0.2493], ["H", 0.4836, 0.2843, 0.9177], ["H", 0.9818, 0.6173, 0.7747], ["H", 0.1502, 0.9564, 0.8113], ["H", 0.8929, 0.1355, 0.8755]]}, "definitions": "The barrier for holes is the channel's valence edge less the insulator's, and that for electrons is the insulator's conduction edge less the channel's. By our own rule, the glass's valence edge passes over one filled level for every 20 anions, which in oxides usually puts it 0.2 to 0.7 eV under the highest, and with nitrogen can put it further. Its conduction edge passes over up to as many empty levels that are spread over fewer than ten atoms.", "run_times": ["r²SCAN and HSE06 on the channel in our DFT code, 2 runs (3 to 12 atoms): 22 to 28 s each on 16 vCPUs (AMD EPYC, Intel Xeon).", "melt, quench and vibrations of the glass with PET-MAD, 6 runs (110 atoms): 1,083 to 4,447 s each on 4 vCPUs (AMD EPYC, Intel Xeon).", "r²SCAN relaxation of the glass in our DFT code, 6 runs (110 atoms): 102 to 348 s each on 16 vCPUs (AMD EPYC, Intel Xeon).", "levels of the glass in our DFT code, once with HSE06 and twice with dielectric-dependent PBE0, 6 runs (110 atoms): 188 to 1,112 s each on 16 vCPUs (AMD EPYC, Intel Xeon).", "melt and quench of the film with PET-MAD, 16 runs (133 atoms): 1,001 to 3,455 s each on 4 vCPUs (AMD EPYC, Intel Xeon).", "relaxation of the sheet on the film with PET-MAD and D3, 16 runs (169 atoms): 273 to 948 s each on 4 vCPUs (AMD EPYC, Intel Xeon).", "r²SCAN+rVV10 relaxation of the stack in our DFT code, 16 runs (169 atoms): 58 to 124 s each on 16 vCPUs (AMD EPYC)."]}